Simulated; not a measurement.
{"formula": "Cs4PaU3S12", "space_group": "Im-3m", "property": "effective masses", "method": {"name": "r²SCAN+rVV10 without spin–orbit coupling or phonons, as the bare bands' conductivity masses, averaged over each edge's carriers at 300 K", "program": "The DFT code and BoltzTraP2 26.3.1"}, "notes": ["The distance to the next band is the least at one k-point, among the states within 0.1 eV of the edge.", "Spin–orbit coupling splits a degenerate valence top, and in our tests on nine cubic crystals made the holes' density-of-states mass 1.8 times lighter.", "The moments are held in their order, which a real crystal may have lost at 300 K. Another order, even of nearly the same energy, can halve or double a heavy mass.", "The calculated cell is nearly 8 copies of a smaller one. That folds the bands, so the next band can be the same one, brought from another wavevector.", "In reality an actinide's 5f bands are much changed by spin–orbit coupling and by correlation, which are left out, so the figures for any edge that is made of them are only a rough guide.", "The remaining notes are on the crystal's structure and ground state.", "Few compounds of Pa have been made, so a missing competing phase is likelier than usual.", "A partly filled 5f shell has several states in r²SCAN, and a calculation can end in one that is up to 0.1 eV per atom above the lowest, with another gap and another ranking of the magnetic orders.", "The ground state's moments on uranium are the spins alone, without the orbital moments that spin–orbit coupling brings. The real moments on uranium, and their order, may be quite different, or they may vanish.", "r²SCAN puts the filled 5f levels of uranium too high and the empty ones too low, so the real gap may be much wider than r²SCAN's.", "With spin–orbit coupling a gap in r²SCAN+rVV10 is usually too narrow, so it needn't be nearer the real one than the gap without.", "r²SCAN+rVV10 can choose the wrong magnetic order, or give one to a crystal that really has none."], "caution": "Some of these results are doubtful; see the notes after them.", "values": {"electron_mass_mₑ": 5.0, "electron_density_of_states_mass_mₑ": 7.4, "effective_density_of_conduction_states_at_300_K_per_cm3": 5e+20, "distance_to_the_next_conduction_band_of_its_spin_eV": 0.0, "hole_mass_mₑ": 0.63, "hole_density_of_states_mass_mₑ": 2.9, "effective_density_of_valence_states_at_300_K_per_cm3": 1.3e+20, "distance_to_the_next_valence_band_of_its_spin_eV": 0.0}, "structure": {"cell": {"a": 10.465}, "sites": [["Cs", "8c", 0.25, 0.25, 0.25], ["Pa", "2a", 0, 0, 0], ["U", "6b", 0, 0.5, 0.5], ["S", "12d", 0.25, 0, 0.5], ["S", "12e", 0.251, 0, 0]], "relaxed_in": "r²SCAN+rVV10", "starting_structure": "a calculated one from the Alexandria database"}, "ground_state": {"method": "r²SCAN+rVV10", "program": "dft", "energy_above_hull_meV_per_atom": 0, "magnetic_order": "antiferromagnetic", "kind_of_order_is_decided_in_this_method": false}, "notes_on_the_results": {"notes": ["Three bands of one spin meet at the conduction bottom, to within 5 meV.", "Three bands of one spin meet at the valence top, to within 5 meV.", "The remaining notes are on the crystal's structure and ground state.", "The ground state's band edges weren't searched for again with spin–orbit coupling, so its gap with that may be too wide.", "Its orders lie further apart than couplings of spins could put them, mostly by their fillings of the 5f orbitals, so the order is in doubt."], "on_the_method": {"known_error": "We have no test on magnets or on bands as narrow as its electrons', whose masses depend strongly on the functional, and whose real carriers often hop as small polarons."}}, "run_times": {"this_property": ["r²SCAN+rVV10 single point with band energies, 9 runs (40 atoms, 32 k-points, spin-polarised): from 62 s (bands at 8 k-points) to 13 min (bands at 89 k-points) on 16 vCPUs, summing to 48 min.", "BoltzTraP2, band interpolation and Boltzmann transport (40 atoms, 50 bands, 256 irreducible k-points): 11 s on 4 vCPUs (AMD EPYC).", "Together these used 13 vCPU-hours."]}}